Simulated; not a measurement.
{"layers_of": "Cl", "formula": "Cl", "series": "Only the coverage changes.", "face": "Al₃Ta(110)", "about": "Part of a network of reactions for the thermal atomic layer deposition of Al3Ta on itself. The slab was cut from the crystal at rev-vdW-DF2's lattice (a = 3.846, c = 8.550 Å), and is 8.1 Å thick, with its lowest 57% of atoms held and Al outermost. In rev-vdW-DF2 it had the lowest surface energy of 23 endings of 9 low-index faces that aren't polar, each in its smallest cell, at chemical potentials midway between those of the film's equilibria with its two neighbouring solids. In rev-vdW-DF2's tests of this slab with Cl, CO and an adatom, a finer k-mesh than the energies' moved an energy of adsorption by up to 0.01 eV (0.7%), a wider cell (where the site was the same) by 0.01 eV (0.6%), and more held layers by 0.04 eV (2.3%), where the percentages are of those energies' mean size.", "method": "Plane-wave PAW DFT in our DFT code. rev-vdW-DF2 made the structures and vibrations, from starts that learned potentials proposed, and r²SCAN+rVV10, optB88-vdW and RPBE are single points on those structures. optB88-vdW is close kin to rev-vdW-DF2, so their agreement shows little. RPBE has no dispersion, so it binds large fragments too weakly, to the slab and to each other. A star marks what is adsorbed. Energies are electronic, with no zero-point energy unless they say so. PET-MAD ran with D3 dispersion. The slab is Al66Ta18, with its lowest 48 atoms held, in a cell of 1.40 nm² by 25 Å, with a dipole correction. Its k-mesh is 2×2 shifted for structures and 3×3 for energies, which are extrapolated from a Gaussian smearing of 0.2 eV. Each energy had a search for lower electronic states. rev-vdW-DF2's also tested for a magnet, and the other methods have spin only where it found one. Each layer is the lowest that was found with every copy whole and touching the slab, and with no atom of the slab over about 1.8 Å from its site. It has to repeat with the cell, so an order that doesn't fit is missed. Copies may not come within bonding distance, of about 1.25 single bonds, except by metal, Si or B atoms, or as bare P. Nothing here tests a layer against breaking up, or against a compound of the film.", "known_errors": ["Against 9 binding energies of H, O and small molecules on Ru, Rh and Ir, derived from measurements, the mean absolute error was 0.33 eV (29% of the mean size) in rev-vdW-DF2, 0.49 (43%) in r²SCAN+rVV10, 0.33 (29%) in optB88-vdW and 0.29 (25%) in RPBE. In rev-vdW-DF2, all of them were too strong. RPBE's error is mostly that of NH₃ and two alkanes, which it binds too weakly or not at all. In rev-vdW-DF2, 7 differences between them of over 0.2 eV (0.61 on average) were 25% off, and 100% had the right sign. So rev-vdW-DF2 missed our pass mark (0.2 eV and 25%, with differences under 50% off and 85% right in sign). Trends between faces are barely tested. No measured case had a halogen, a precursor or a large ligand, or was on Mo or a compound.", "Against the 7 densest layers seen in vacuum on Ru and Rh, the mean absolute error was 0.10 of a layer (17% of the mean size) in rev-vdW-DF2, 0.14 (23%) in r²SCAN+rVV10, 0.10 (17%) in optB88-vdW and 0.08 (14%) in RPBE. Ours end where one more molecule binds by under 30 kT, partly at assumed temperatures, and Cl's and Br's were 56% and 31% too dense in rev-vdW-DF2, though slow sticking may limit the measured ones. Against 2 measured falls of binding with coverage on Ru, the mean absolute error was 0.18 eV (41% of the mean size) in rev-vdW-DF2, 0.15 (34%) in r²SCAN+rVV10, 0.18 (40%) in optB88-vdW and 0.07 (16%) in RPBE. So rev-vdW-DF2 met our pass mark (20% in the layers, and 0.2 eV and 50% in the falls). No measured case was of a large ligand, or on Mo or a compound.", "For 42 random fragments and faces, a search twice as long from another seed differed by 0.010 eV a copy on average over 216 counts (4% of their mean change with coverage), and 0.24 at worst, where no atom of the slab had moved by over 0.8 Å. Where one had, it was 0.037 eV a copy on average over 69 counts (11% of their mean change with coverage), and 0.23 at worst.", "In 54 random cases with no spin in the narrower cells, VASP's r²SCAN+rVV10 gave the changes in a copy's mean energy with coverage within 0.011 eV of this program's on average (2.4% of their mean size), and 0.05 eV at worst."], "search": "At each count the learned potential PET-MAD began 64 to 96 relaxations, of ordered and random arrangements and of changes to the lowest. Another learned potential also ranked the lowest, with short anneals. DFT relaxed up to 4 of each count, and a lower one may exist.", "reaction": "½ Cl2(g) → Cl*", "how_to_read": "A further copy's energy is the mean for those added since the row before. Structures have z from the clean slab's highest atom. Only the last listed copy vibrates, with everything else still, and it needn't be a typical one.", "clean_face_in_rev-vdW-DF2": {"sides_Å": [[10.88, 0.0], [-2.72, 12.82]], "repeats_of_its_smallest_cell": 6, "work_function_eV": 4.01, "highest_atoms_Å": "Ta 2.72 0.00 -1.26; Ta 8.16 0.00 -1.26; Ta 5.44 4.28 -1.26; Ta 0.00 4.27 -1.26; Ta 2.72 8.55 -1.26; Ta 8.16 8.55 -1.26; Al 5.44 0.00 -1.05; Al 0.00 0.00 -1.05; Al 8.16 4.28 -1.05; Al 2.72 4.27 -1.05; Al 5.44 8.55 -1.05; Al 0.00 8.55 -1.05; Al 6.80 2.14 0.00; Al 1.36 2.14 0.00; Al -1.36 6.41 0.00; Al 4.08 6.41 0.00; Al 6.80 10.69 0.00; Al 1.36 10.69 0.00; Al 4.08 2.14 0.00; Al 9.52 2.14 0.00; Al 6.80 6.41 0.00; Al 1.36 6.41 0.00; Al 4.08 10.69 0.00; Al -1.36 10.69 0.00"}, "layers": [{"copies": 1, "per_nm²": 0.7, "each_further_copy_eV": {"rev-vdW-DF2": -2.48, "r²SCAN+rVV10": -2.61, "optB88-vdW": -2.53, "RPBE": -2.24, "range": "0.37 eV, 15% of their mean size (0.13 eV without RPBE)", "signs": "agree"}, "in_rev-vdW-DF2": {"copies_by_their_bonds": {"Cl to 2 Al": 1}, "bonds_to_the_slab_Å": {"Cl–Al": "2.41"}, "mean_bader_charge_e": -0.88, "work_function_eV": 4.26, "largest_move_of_a_slab_atom_Å": 0.09, "the_last_copy's_wavenumbers_cm-1": "77 92 222", "structure_Å": "Cl 0.00 1.87 2.05"}}, {"copies": 4, "per_nm²": 2.9, "each_further_copy_eV": {"rev-vdW-DF2": -2.37, "r²SCAN+rVV10": -2.5, "optB88-vdW": -2.42, "RPBE": -2.11, "range": "0.39 eV, 17% of their mean size (0.13 eV without RPBE)", "signs": "agree"}, "mean_of_all_copies_eV": {"rev-vdW-DF2": -2.4, "r²SCAN+rVV10": -2.52, "optB88-vdW": -2.45, "RPBE": -2.14}, "in_rev-vdW-DF2": {"copies_by_their_bonds": {"Cl to 2 Al": 4}, "bonds_to_the_slab_Å": {"Cl–Al": "2.38 to 2.40"}, "to_the_nearest_other_copy_Å": "3.77 to 5.02", "mean_bader_charge_e": -0.87, "work_function_eV": 4.8, "largest_move_of_a_slab_atom_Å": 0.1, "the_last_copy's_wavenumbers_cm-1": "75 94 225", "structure_Å": "Cl 5.44 6.68 2.01; Cl 5.43 10.46 2.03; Cl 0.01 10.44 2.05; Cl 0.00 1.83 2.03"}}, {"copies": 6, "per_nm²": 4.3, "each_further_copy_eV": {"rev-vdW-DF2": -2.26, "r²SCAN+rVV10": -2.38, "optB88-vdW": -2.31, "RPBE": -1.98, "range": "0.40 eV, 18% of their mean size (0.12 eV without RPBE)", "signs": "agree"}, "mean_of_all_copies_eV": {"rev-vdW-DF2": -2.35, "r²SCAN+rVV10": -2.48, "optB88-vdW": -2.4, "RPBE": -2.09}, "in_rev-vdW-DF2": {"copies_by_their_bonds": {"Cl to 2 Al": 6}, "bonds_to_the_slab_Å": {"Cl–Al": "2.38 to 2.40"}, "to_the_nearest_other_copy_Å": "3.82 to 4.75", "mean_bader_charge_e": -0.86, "work_function_eV": 5.03, "largest_move_of_a_slab_atom_Å": 0.09, "the_last_copy's_wavenumbers_cm-1": "81 109 233", "structure_Å": "Cl 5.44 10.47 2.02; Cl 5.44 6.64 2.01; Cl 0.01 1.89 2.03; Cl 5.44 1.89 2.03; Cl 0.00 10.46 2.02; Cl 0.00 6.64 2.01"}}, {"copies": 8, "per_nm²": 5.7, "each_further_copy_eV": {"rev-vdW-DF2": -1.95, "r²SCAN+rVV10": -2.08, "optB88-vdW": -2.03, "RPBE": -1.6, "range": "0.48 eV, 25% of their mean size (0.13 eV without RPBE)", "signs": "agree"}, "mean_of_all_copies_eV": {"rev-vdW-DF2": -2.25, "r²SCAN+rVV10": -2.38, "optB88-vdW": -2.31, "RPBE": -1.97}, "in_rev-vdW-DF2": {"copies_by_their_bonds": {"Cl to 2 Al": 6, "Cl to 1 Al": 2}, "bonds_to_the_slab_Å": {"Cl–Al": "2.17 to 2.46"}, "to_the_nearest_other_copy_Å": "3.31 to 4.16", "mean_bader_charge_e": -0.83, "work_function_eV": 5.58, "largest_move_of_a_slab_atom_Å": 0.23, "the_last_copy_is_bonded": "Cl to 2 Al", "the_last_copy's_wavenumbers_cm-1": "69 135 254", "structure_Å": "Cl 6.78 10.67 2.38; Cl 5.19 1.79 2.00; Cl 2.73 6.22 1.99; Cl 1.53 2.26 2.37; Cl 8.15 6.22 1.99; Cl 8.43 2.48 2.00; Cl 2.97 10.98 1.99; Cl -0.28 10.32 2.02"}}, {"copies": 10, "per_nm²": 7.2, "mean_of_all_copies_eV": {"rev-vdW-DF2": -2.27, "r²SCAN+rVV10": -2.39, "optB88-vdW": -2.34, "RPBE": -1.93}, "in_rev-vdW-DF2": {"copies_by_their_bonds": {"Cl to 2 Al": 8, "Cl to 1 Al": 1, "Cl to 2 Al and 1 Ta": 1}, "bonds_to_the_slab_Å": {"Cl–Al": "2.17 to 2.56", "Cl–Ta": "2.62"}, "to_the_nearest_other_copy_Å": "3.12 to 3.72", "mean_bader_charge_e": -0.84, "work_function_eV": 5.32, "largest_move_of_a_slab_atom_Å": 1.46, "the_last_copy_is_bonded": "Cl to 2 Al and 1 Ta", "the_last_copy's_wavenumbers_cm-1": "163 166 228", "structure_Å": "Cl -0.02 1.50 2.00; Cl 7.77 2.64 2.07; Cl 3.08 2.57 2.06; Cl -0.31 6.78 2.02; Cl 2.95 6.12 2.01; Cl 6.61 6.62 2.37; Cl -0.37 10.67 2.25; Cl 5.81 10.65 2.25; Cl 2.72 12.58 2.44; Cl 2.72 9.90 0.83"}}, {"copies": 12, "per_nm²": 8.6, "mean_of_all_copies_eV": {"rev-vdW-DF2": -2.24, "r²SCAN+rVV10": -2.36, "optB88-vdW": -2.3, "RPBE": -1.85}, "in_rev-vdW-DF2": {"copies_by_their_bonds": {"Cl to 2 Al": 7, "Cl to 2 Al and 1 Ta": 3, "Cl to 1 Al": 2}, "bonds_to_the_slab_Å": {"Cl–Al": "2.18 to 2.52", "Cl–Ta": "2.59 to 2.77"}, "to_the_nearest_other_copy_Å": "3.10 to 3.67", "mean_bader_charge_e": -0.83, "work_function_eV": 5.16, "largest_move_of_a_slab_atom_Å": 1.56, "the_last_copy_is_bonded": "Cl to 2 Al and 1 Ta", "the_last_copy's_wavenumbers_cm-1": "135 194 249", "structure_Å": "Cl -0.11 0.09 2.43; Cl 6.74 6.41 2.37; Cl 2.76 12.46 2.43; Cl 2.68 1.84 2.72; Cl 5.71 10.34 2.19; Cl -0.25 6.78 2.04; Cl 3.02 5.95 2.01; Cl -0.29 10.44 2.23; Cl 0.07 2.92 0.84; Cl 8.09 2.29 2.31; Cl 2.70 9.80 0.84; Cl 5.29 3.22 1.29"}}, {"copies": 14, "per_nm²": 10.0, "mean_of_all_copies_eV": {"rev-vdW-DF2": -2.15, "r²SCAN+rVV10": -2.29, "optB88-vdW": -2.21, "RPBE": -1.73}, "in_rev-vdW-DF2": {"copies_by_their_bonds": {"Cl to 2 Al": 8, "Cl to 2 Al and 1 Ta": 4, "Cl to 1 Al": 2}, "bonds_to_the_slab_Å": {"Cl–Al": "2.19 to 2.61", "Cl–Ta": "2.63 to 2.76"}, "to_the_nearest_other_copy_Å": "3.14 to 3.24", "mean_bader_charge_e": -0.83, "work_function_eV": 5.1, "largest_move_of_a_slab_atom_Å": 1.51, "the_last_copy_is_bonded": "Cl to 1 Al", "the_last_copy's_wavenumbers_cm-1": "96 128 291", "structure_Å": "Cl 8.11 5.48 1.93; Cl 2.67 12.72 2.42; Cl 5.48 7.35 1.93; Cl -0.02 2.93 0.84; Cl -0.05 10.67 2.39; Cl 5.43 10.84 2.62; Cl 2.75 9.89 0.84; Cl 0.05 0.11 2.42; Cl -0.04 7.24 1.95; Cl 8.09 9.58 1.29; Cl 5.50 3.25 1.30; Cl 2.76 5.58 1.95; Cl 2.77 2.15 2.40; Cl 8.17 1.99 2.62"}}, {"copies": 15, "per_nm²": 10.8, "mean_of_all_copies_eV": {"rev-vdW-DF2": -1.95, "r²SCAN+rVV10": -2.08, "optB88-vdW": -1.99, "RPBE": -1.51}, "in_rev-vdW-DF2": {"copies_by_their_bonds": {"Cl to 2 Al": 7, "Cl to 2 Al and 1 Ta": 2, "Cl to 3 Al": 2, "Cl to 1 Ta": 2, "Cl to 1 Al": 2}, "bonds_to_the_slab_Å": {"Cl–Al": "2.16 to 2.65", "Cl–Ta": "2.58 to 2.59"}, "to_the_nearest_other_copy_Å": "3.05 to 3.32", "mean_bader_charge_e": -0.81, "work_function_eV": 5.5, "largest_move_of_a_slab_atom_Å": 1.79, "the_last_copy_is_bonded": "Cl to 1 Al", "the_last_copy's_wavenumbers_cm-1": "125 137 302", "structure_Å": "Cl 5.44 0.90 1.75; Cl 5.14 11.74 0.96; Cl -0.06 7.36 1.90; Cl 5.50 7.34 1.90; Cl 2.72 5.81 1.96; Cl 8.16 10.50 1.95; Cl 2.74 2.55 1.95; Cl 8.14 2.57 1.95; Cl -0.01 0.99 1.79; Cl 5.44 4.15 1.43; Cl 0.00 4.19 1.44; Cl 8.16 5.81 1.87; Cl 3.02 -1.09 0.96; Cl 1.14 9.84 3.21; Cl 4.34 9.84 3.21"}}, {"copies": 16, "per_nm²": 11.5, "mean_of_all_copies_eV": {"rev-vdW-DF2": -1.86, "r²SCAN+rVV10": -2.0, "optB88-vdW": -1.91, "RPBE": -1.4}, "in_rev-vdW-DF2": {"copies_by_their_bonds": {"Cl to 2 Al": 9, "Cl to 2 Al and 1 Ta": 4, "Cl to 1 Al": 2, "Cl to 3 Al and 1 Ta": 1}, "bonds_to_the_slab_Å": {"Cl–Al": "2.16 to 2.84", "Cl–Ta": "2.51 to 2.85"}, "to_the_nearest_other_copy_Å": "2.95 to 3.23", "mean_bader_charge_e": -0.82, "work_function_eV": 5.49, "largest_move_of_a_slab_atom_Å": 1.63, "the_last_copy_is_bonded": "Cl to 2 Al and 1 Ta", "the_last_copy's_wavenumbers_cm-1": "195 204 246", "structure_Å": "Cl -0.06 2.55 2.01; Cl 4.76 2.45 2.25; Cl 8.07 11.99 1.70; Cl 2.50 5.49 2.11; Cl -0.07 10.42 1.99; Cl 7.92 1.01 1.02; Cl 2.67 11.99 1.72; Cl 5.20 5.35 0.91; Cl 7.65 3.22 3.19; Cl -0.05 7.16 1.81; Cl 8.12 8.91 1.36; Cl 8.07 5.88 1.82; Cl 5.36 10.39 1.97; Cl 5.16 7.42 3.14; Cl 2.50 8.88 1.80; Cl -0.20 13.59 1.27"}}, {"copies": 18, "per_nm²": 12.9, "mean_of_all_copies_eV": {"rev-vdW-DF2": -1.75, "r²SCAN+rVV10": -1.87, "optB88-vdW": -1.79, "RPBE": -1.26}, "in_rev-vdW-DF2": {"copies_by_their_bonds": {"Cl to 2 Al": 9, "Cl to 3 Al and 1 Ta": 3, "Cl to 1 Al": 3, "Cl to 2 Al and 1 Ta": 3}, "bonds_to_the_slab_Å": {"Cl–Al": "2.17 to 2.73", "Cl–Ta": "2.60"}, "to_the_nearest_other_copy_Å": "2.96 to 3.09", "mean_bader_charge_e": -0.82, "work_function_eV": 5.44, "largest_move_of_a_slab_atom_Å": 1.69, "the_last_copy_is_bonded": "Cl to 2 Al", "the_last_copy's_wavenumbers_cm-1": "157 234 266", "structure_Å": "Cl 2.41 10.58 2.47; Cl 5.02 11.68 1.01; Cl 2.51 2.28 1.87; Cl -0.12 9.25 1.57; Cl 8.04 4.98 1.58; Cl 5.24 9.30 2.98; Cl 2.52 5.03 2.99; Cl 10.70 0.75 2.98; Cl 5.22 6.55 1.88; Cl 7.94 10.83 1.87; Cl 2.30 7.41 1.01; Cl -0.42 3.14 1.01; Cl 8.07 7.92 1.26; Cl -0.31 6.31 2.47; Cl 7.86 2.02 2.48; Cl -0.08 12.20 1.26; Cl 5.37 3.64 1.25; Cl 5.32 0.70 1.58"}}], "denser_layers": "With 19 copies PET-MAD's relaxations left no such layer: one of the slab's atoms left its site (26 starts); two copies came within bonding distance (5 starts); a copy rose out of contact with the slab (1 start). DFT didn't try that count. So the last row is where the search ended, and a real layer may saturate before or after it.", "lower_structures": ["In rev-vdW-DF2, with 15 in the cell, a start in which one of the slab's atoms left its site ended 1.38 eV a cell lower, so that layer is at best metastable.", "In rev-vdW-DF2, with 16 in the cell, a start in which one of the slab's atoms left its site ended 1.96 eV a cell lower, so that layer is at best metastable."], "whether_the_methods_agree_on_further_copies": {"margin_eV": 0.05, "on_each_member's_sign": {"agree": 4, "disagree": 0}, "on_each_pair's_order": {"agree": 6, "disagree": 0}}, "doubts": ["Some of these results are doubtful; see the notes after them."], "notes_on_the_results": {"doubts": ["With 10, 12, 14, 15, 16, 18 in the cell, atoms of the slab move by up to 1.8 Å, which the listed structures don't show. So those energies include a lifting of atoms or a rebuilding of the face, which wasn't searched for itself. They can lie several eV a cell above the lowest, so no further copy's energy is listed between such a row and the next."]}, "run_times": ["a search for a fragment's layers with the learned potential PET-MAD (108 atoms): 2,797 s on 16 vCPUs (AMD EPYC).", "anneals by molecular dynamics, and relaxations with a learned potential, and not DFT, 10 runs (85 to 102 atoms): 87 to 139 s each on one shared H100.", "relaxations with a learned potential, and not DFT, 10 runs (85 to 102 atoms): 1 to 3 s each on one shared H100.", "rev-vdW-DF2 relaxation of a slab in our DFT code, 39 runs (84 to 102 atoms): 35 to 375 s each on 16 vCPUs (AMD EPYC).", "rev-vdW-DF2 single point on a slab in our DFT code, with a search for lower electronic states, 12 runs (84 to 102 atoms): 18 to 360 s each on 16 vCPUs (AMD EPYC).", "r²SCAN+rVV10 single point on a slab in our DFT code, with a search for lower electronic states, 11 runs (84 to 102 atoms): 126 to 216 s each on 16 vCPUs (AMD EPYC).", "optB88-vdW single point on a slab in our DFT code, with a search for lower electronic states, 11 runs (84 to 102 atoms): 29 to 90 s each on 16 vCPUs (AMD EPYC).", "RPBE single point on a slab in our DFT code, with a search for lower electronic states, 11 runs (84 to 102 atoms): 28 to 73 s each on 16 vCPUs (AMD EPYC).", "rev-vdW-DF2 force constants of an adsorbate by finite differences in our DFT code, 10 runs (85 to 102 atoms): 112 to 165 s each on 16 vCPUs (AMD EPYC, Intel Xeon)."]}